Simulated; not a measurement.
{"formula": "Cs3AgMn2Cl9", "space_group": "P-3m1", "property": "magnetocrystalline anisotropy and orbital moments", "method": {"name": "r²SCAN with spin–orbit coupling, by second variation with a local stand-in for r²SCAN's exchange–correlation kernel in the spins' response", "program": "dft", "known_error": "On 20 ferromagnetic metals in our tests, given their measured structures and orders, it had the measured easy direction for 15 and the anisotropy constant within a factor of two for 10, but another order can reverse its sign."}, "notes": ["The finest k-mesh has 1,080 points, with 213 empty bands and a smearing of 0.1 eV.", "The remaining notes are on the crystal's structure and ground state.", "r²SCAN+U+rVV10 can choose the wrong magnetic order, or give one to a crystal that really has none."], "caution": "The crystal's structure or ground state is in some doubt; see the notes after the results.", "structure": {"cell": {"a": 7.185, "c": 8.819}, "sites": [["Cs", "1a", 0, 0, 0], ["Cs", "2d", "1/3", "2/3", 0.3378], ["Ag", "1b", 0, 0, 0.5], ["Mn", "2d", "1/3", "2/3", 0.8333], ["Cl", "3e", 0.5, 0, 0], ["Cl", "6i", 0.1713, 0.8287, 0.675]], "relaxed_in": "r²SCAN+U+rVV10 (U = 1.7 eV on Mn)", "starting_structure": "a calculated one from the Alexandria database"}, "values": {"anisotropy_constant_MJ_per_m3": null}, "ground_state": {"method": "r²SCAN+U+rVV10", "program": "dft", "energy_above_hull_meV_per_atom": 4, "magnetic_order": "ferromagnetic"}, "notes_on_the_results": {"notes": ["None of the figures below is given as a value, since it is an oxide or a halide that comes out as a metal, which is often false and then spoils the anisotropy.", "Spin–orbit coupling is added to the collinear state by second variation. In r²SCAN the spin moments within atomic spheres are Ag −0.14, Mn 4.21 μB. This calculation leaves out the U, so its moments and gap differ from the ground state's. The net spin moment gives μ₀M = 0.27 T.", "The easy axis comes out as c. Spins at right angles to it, along a, cost 0.0013 meV per magnetic atom more, so K = 0.0010 MJ/m³, to within about 0.0009 from the k-points and their smearing.", "Orbital moments within atomic spheres, in second variation, with the spins along c and then along a, and positive where parallel to the atom's spin: Ag 0.026 and 0.027; Mn −0.002 and −0.002 μB.", "The remaining notes are on the crystal's structure and ground state.", "The Mn ions lie on a symmetry axis and, by a rough count from the net moment, may have their d level partly filled, and no run started from a Jahn–Teller distortion that alternates from ion to ion. So r²SCAN+U+rVV10 could have missed a gap that needs such a distortion, or an order of the orbitals or charges.", "The ground state's Fermi level lies about 0.5 eV below a gap of about 2.6 eV, with 1 hole between them for every 15 atoms.", "The crystal comes out as a metal with its U, which suits insulators: a U favours moments, and an order of charges or orbitals that would open a gap can be missed."]}, "run_times": {"this_property": ["r²SCAN single point with force-theorem magnetic anisotropy, 2 runs (15 atoms, 135 k-points, spin-polarised): 95 s (1,080-point k-mesh for the non-self-consistent bands) and 2.2 min on 16 vCPUs.", "pymatgen, Ewald sums of magnetic dipoles: 1 s on 4 vCPUs (AMD EPYC).", "Together these used 61 vCPU-minutes."]}}